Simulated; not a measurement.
{"film": "amorphous In–Ga–Zn oxide (In:Ga:Zn = 1:4:1)", "defect": "an oxygen vacancy", "method": "Plane-wave PAW DFT in VASP 6.6.1, with the potentials In_d, Ga_d_GW, Zn, O and H, at 450 eV, in a periodic amorphous cell of about 72 metal atoms, made self-consistent at the one k-point (¼, ¼, ¼). Each run begins with a rough one in PBEsol, which in a charged cell gives a BRMIX warning, as it starts from neutral atoms. Every run is a single point at a structure that r²SCAN relaxed in our DFT code, in a cell that a learned potential had quenched. A defect's structure is a minimum from a search about one site. It needn't be the lowest there, nor its charge the stable one. The cell has one defect for about 100 O, and a uniform background cancels any charge. Its O are matched to the perfect film's by the least movement, which also names any vacant site, and a distance from the defect is from the nearest of that site and its H. r²SCAN and LAK are meta-GGAs, and HSE06 is a screened hybrid. A quadrupole coupling, as NMR sees it, is C_Q = eQV_zz/h, where V_zz is the largest principal value in size of the electric field gradient at the nucleus, with the atoms at rest and no spin. η is that tensor's asymmetry, from 0 to 1, and near 1 the sign of C_Q means little. Q is 2.85783 for ²H, −25.58 for ¹⁷O, 772 for ¹¹⁵In, 107 for ⁷¹Ga and 122 for ⁶⁷Zn, in mb (Pyykkö, Mol. Phys. 116, 1328, 2018), the last good to 8%. The cores are frozen, so their polarisation is left out. The atoms described are any H, any hydroxyl's O, the nearest metal to any H on metal and, where electrons are trapped, the nearby metal or pair of metals whose spheres gain most s electrons in r²SCAN. Beside an H, those must also match the metals that hold the electrons in our DFT code. If that leaves no O or no metal, the most changed one is added, which is that within 4 Å whose 1s level the defect moves most, up or down. In, Ga and Zn count as bonded to O within 2.65, 2.35 and 2.5 Å, and to H within 2.45, 2.2 and 2.25, and H to O within 1.3.", "film's_making": "The film is modelled by 8 cubic, periodic and stoichiometric cells of 174 atoms, with no surface and no hydrogen of their own. A learned potential cooled each from a melt, at 10 K/ps from 1,900 to 700 K, at no pressure. r²SCAN relaxed the cells to zero pressure, though a cube keeps a shear stress of about 1 GPa, and aged them: it put a vacancy (neutral, and +2) or a proton at each O, or a hydride beside each metal atom, relaxed, undid that and relaxed again, and kept any form that was over 0.04 eV lower with no O–O or metal–metal bond. A wider search can still find lower ones. A sputtered or ALD film isn't made so, and its structure may differ.", "known_errors": "Against PySCF's r²SCAN with all electrons in 11 small molecules, the gradients at In, Ga and Zn were on average 10 to 12% too small with the usual potentials, and 2 to 4% with semicore ones, which free the next s and p shells. With either they were about 4% too small at O, and 3% too large at H. In four cells of amorphous InGaZnO₄, semicore potentials raised In's by 10%, Ga's by 9% and Zn's by 4%. No value here is corrected for that. In five defects' cells with the usual potentials, a cutoff of 600 eV or four k-points moved an element's in r²SCAN by under 1% on average. No larger cell was tried, and no second code has repeated a film.", "lab_check": "Against seven measured couplings of Zn, Ga and O in crystalline oxides and hydroxides, r²SCAN's median miss was 20%, which misses our bar of 15%, LAK's 20% and HSE06's 18%. r²SCAN's were 20 to 26% too small at three Ga, 43% at the one Zn, and up to 17% too large at three O. With semicore potentials, which we tried afterwards, its median miss was 18%. We found none at In or H, or in a film.", "series": "Quadrupole couplings: oxygen vacancies in amorphous In–Ga–Zn oxide (In:Ga:Zn = 1:4:1)", "cell": {"name": "cell 4, site 108", "atoms_with_no_defect": "In12 Ga48 Zn12 O102", "side_Å": 12.87, "film's_density_g/cm³": 5.53}, "charge": "+2", "metals_about_the_vacant_site_in_the_perfect_film": "Ga2Zn", "atoms_within_4_Å_of_the_defect_or_described_below,_by_their_numbers_in_this_cell,_xyz_in_Å": "the vacant site: 0.00 0.00 0.00; Ga 21: -1.18 -1.13 -0.08; O 108: -1.17 0.46 1.08; Ga 34: 0.21 0.83 2.22; O 163: -1.85 -0.11 -1.64; O 152: 1.81 0.12 1.76; O 157: -0.19 -2.24 -1.34; O 97: 0.01 -2.22 1.40; Zn 63: -0.67 1.25 -2.25; Ga 39: 1.75 -1.73 1.64; O 93: 1.18 1.15 -2.90; O 168: -2.77 -1.93 0.43; O 145: 2.67 -2.19 0.12; Ga 20: 1.60 -2.80 -1.29; O 102: -1.40 2.95 -1.57; O 154: 0.44 2.67 2.42; O 160: 3.29 0.90 -1.32; Ga 49: -2.93 0.99 2.15; Ga 27: 2.60 -0.06 -2.77; O 80: 1.31 3.65 -0.38; O 151: -0.32 0.25 3.93; Ga 55: 2.70 2.68 -1.17", "about_this_form": ["The perfect film here is a lower form of the cell, to which the search for this defect led.", "The film doesn't go back once this defect is undone, so its changes include a lasting rearrangement."], "nuclei": [{"nucleus": "¹⁷O of atom 97", "is": "the most changed O within 4 Å", "neighbours_(and_how_many_O_each_metal_has)": "Ga at 1.82 Å (4 O), Ga at 1.87 Å (4 O), Ga at 2.19 Å (5 O)", "from_the_defect_Å": 2.62, "in_the_perfect_film": "Ga at 1.80 Å (4 O), Ga at 1.81 Å (4 O)", "moved_from_there_Å": 0.34, "in_the_perfect_film_in_r²SCAN": {"C_Q_MHz": -5.22, "η": 0.84}, "C_Q_MHz": {"r²SCAN": 6.08, "LAK": 5.74, "HSE06": 6.26}, "η": {"r²SCAN": 0.18, "LAK": 0.17, "HSE06": 0.2}}, {"nucleus": "⁶⁷Zn of atom 63", "is": "the most changed metal within 4 Å", "neighbours": "O at 1.90, 1.96, 1.98 and 2.10 Å; nearest metal Ga at 2.89 Å", "from_the_defect_Å": 2.66, "in_the_perfect_film": "O at 1.99, 2.03, 2.04, 2.06 and 2.20 Å; nearest metal Ga at 2.84 Å", "moved_from_there_Å": 0.79, "in_the_perfect_film_in_r²SCAN": {"C_Q_MHz": 14.0, "η": 0.35}, "C_Q_MHz": {"r²SCAN": 29.7, "LAK": 30.2, "HSE06": 30.1}, "η": {"r²SCAN": 0.45, "LAK": 0.44, "HSE06": 0.49}}], "other_atoms_within_4_Å": {"columns": "the atom (and its neighbours), its distance from the defect in Å, C_Q in MHz in the perfect film in r²SCAN, the same here in r²SCAN, LAK and HSE06, and η here in r²SCAN", "rows": ["Ga 21 (5 O, was 4 O) 1.63 18.1 9.2 9.5 9.5 0.82", "O 108 (Ga3) 1.65 4.55 6.37 5.99 6.53 0.49", "Ga 34 (4 O, was 5 O) 2.38 33.2 -11.3 -11.3 -11.8 0.81", "O 163 (Ga2Zn) 2.48 4.79 6.45 6.07 6.62 0.45", "O 152 (InGa2) 2.53 5.23 4.05 3.70 4.22 0.52", "O 157 (Ga3) 2.62 6.31 6.84 6.42 7.06 0.27", "Ga 39 (4 O) 2.96 -19.2 -12.1 -12.1 -12.8 0.56", "O 93 (Ga2Zn) 3.33 3.28 4.05 3.78 4.23 0.16", "O 168 (InGa2) 3.40 4.89 3.04 2.84 3.20 0.37", "O 145 (Ga3) 3.46 6.13 6.07 5.65 6.28 0.32", "Ga 20 (4 O) 3.47 19.6 -15.6 -15.6 -16.2 0.79", "O 102 (Ga2Zn, was InGa2Zn) 3.63 -3.97 4.97 4.67 5.08 0.70", "O 154 (Ga3, was Ga4) 3.64 1.83 6.05 5.64 6.25 0.12", "O 160 (Ga3) 3.65 5.95 5.51 5.05 5.76 0.11", "Ga 49 (5 O) 3.77 20.2 -11.7 -12.0 -12.0 0.73", "Ga 27 (4 O) 3.80 20.0 -17.4 -17.3 -18.2 0.96", "O 80 (Ga3, was Ga2Zn) 3.90 -4.70 5.87 5.51 6.04 0.41", "O 151 (Ga3) 3.95 5.96 5.87 5.51 6.09 0.20", "Ga 55 (4 O) 3.98 -20.1 13.7 13.7 13.9 0.74"]}, "run_times": ["r²SCAN ground state, with core levels and field gradients, in VASP, 2 runs (173 to 174 atoms): 842 to 986 s each on 16 vCPUs (AMD EPYC).", "LAK ground state, with core levels and field gradients, in VASP (173 atoms): 903 s on 16 vCPUs (AMD EPYC).", "HSE06 ground state, with core levels and field gradients, in VASP (173 atoms): 4,271 s on 16 vCPUs (AMD EPYC)."]}